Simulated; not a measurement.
{"formula": "Y2MgCo2", "space_group": "Cmmm", "property": "electric field gradients and quadrupole couplings", "method": {"name": "r²SCAN", "program": "dft", "known_error": "In our tests on 74 crystals, none a known magnet or with a U, 83 quadrupole couplings lay typically 10% from the measured ones, but small ones can be far off, and in four salts with nearly degenerate d orbitals Fe's Mössbauer splittings were mostly 1.6 to 3 times too large."}, "notes": ["The gradients are for atoms at rest. Vzz is the tensor's principal value of largest size. A coupling is the size of eQVzz/h, for the isotope's tabulated quadrupole moment Q (Stone, IAEA, INDC(NDS)-0833, 2021).", "The gradients are those of the magnetic state, whose order, uneven filling of the orbitals or slight distortion can give a site a gradient or an asymmetry that the structure's symmetry forbids. Where it makes a site's atoms differ, the largest is given. An NQR line leaves out the hyperfine field of that order, which would split it.", "The remaining notes are on the crystal's structure and ground state.", "r²SCAN puts the magnetic metals Cr, Fe and Co too low in energy beside many of their compounds, so one that has been made can seem unstable, most of all where that element is among its competing phases.", "r²SCAN can give a metal moments that are too large, or that the real one lacks, and can choose the wrong order."], "caution": "Some of these results are doubtful; see the notes after them.", "structure": {"cell": {"a": 3.845, "b": 14.273, "c": 3.96}, "sites": [["Y", "4i", 0, 0.1408, 0], ["Mg", "2c", 0.5, 0, 0.5], ["Co", "4j", 0, 0.2889, 0.5]], "relaxed_in": "r²SCAN", "starting_structure": "a guess, made by putting other elements into another crystal's structure, and relaxing or resizing it with learned potentials"}, "values": {"sites": {"Y": {"Vzz_1e21_V_per_m2": -2.3, "asymmetry": 0.67}, "Mg": {"Vzz_1e21_V_per_m2": -1.3, "asymmetry": 0.2, "isotope": "25Mg", "quadrupole_coupling_size_MHz": 6.27, "highest_NQR_line_MHz": 1.87}, "Co": {"Vzz_1e21_V_per_m2": -2.87, "asymmetry": 0.91, "Vzz_axis": "along b", "isotope": "59Co", "quadrupole_coupling_size_MHz": 29.1, "highest_NQR_line_MHz": 5.69}}}, "ground_state": {"method": "r²SCAN", "program": "dft", "energy_above_hull_meV_per_atom": 4, "magnetic_order": "antiferromagnetic"}, "notes_on_the_results": {"notes": ["By Löwdin's projections, Co's d orbitals hold 7.87 electrons, and dxy + dx²−y² − (dxz + dyz)/2 − dz² is −0.09, with z along the axis of Vzz. These counts move charge from anions to cations, so they compare only between sites with like neighbours, and to about 0.03 electron. A positive imbalance makes Vzz more positive, but uneven p orbitals, which aren't counted, often outweigh it.", "At Y and Mg, a coarser mesh of k-points may change the gradient by up to a quarter, or by 0.04 × 10²¹ V/m² where it is small.", "Where the asymmetry is near 1, Vzz's sign and axis say little."]}, "run_times": {"this_property": ["r²SCAN single point with electric field gradients, 2 runs (10 atoms, spin-polarised): 42 s (864 k-points) and 67 s (2,100 k-points) on 16 vCPUs (AMD EPYC).", "r²SCAN single point (10 atoms, 540 k-points, spin-polarised): 33 s on 16 vCPUs (AMD EPYC).", "Together these used 38 vCPU-minutes."]}}